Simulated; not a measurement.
{"formula": "Fe3AlC", "space_group": "R-3m", "property": "magnetic ground state among collinear orders", "method": {"name": "r²SCAN", "program": "dft", "known_error": "On metals of V to Ni other than oxides and halides in our tests, it told rightly whether a magnet has a net moment or is an antiferromagnet in 82 of 96, made strong magnets' net moments 14% too large on average, and gave moments to 13 of 22 that have no magnetic order."}, "notes": ["The moments are spins alone, and a site's is that within a sphere whose radius is about 0.4 of its atom's shortest bond.", "r²SCAN puts the magnetic metals Cr, Fe and Co too low in energy beside many of their compounds, so one that has been made can seem unstable, most of all where that element is among its competing phases.", "r²SCAN can give a metal moments that are too large, or that the real one lacks, and can choose the wrong order."], "caution": "Some of these results are doubtful; see the notes after them.", "values": {"magnetic_order": "antiferromagnetic", "kind_of_order_is_decided_in_this_method": true, "net_moment_μB_per_formula_unit": 0.0, "site_moments_μB": {"Fe": [2.13, -2.13]}, "list_of_orders": [{"order": "the ground state's order (spins opposed in half of the Fe–Fe pairs at 2.68 Å and all of the bridged Fe–Fe pairs at 3.79 Å)", "energy_meV_per_magnetic_atom": -63}, {"order": "parallel spins", "energy_meV_per_magnetic_atom": 0}, {"order": "spins opposed in 2/3 of the Fe–Fe pairs at 2.68 Å and none of the bridged Fe–Fe pairs at 3.79 Å", "energy_meV_per_magnetic_atom": 7.4}]}, "structure": {"cell": {"a": 5.304, "c": 6.837}, "sites": [["Fe", "9d", 0.5, 0, 0.5], ["Al", "3b", 0, 0, 0.5], ["C", "3a", 0, 0, 0]], "relaxed_in": "r²SCAN", "starting_structure": "a calculated one from the Materials Project"}, "ground_state": {"method": "r²SCAN", "program": "dft", "energy_above_hull_meV_per_atom": 114}, "notes_on_the_results": {"notes": ["By their coarse meshes of k-points, the list's energies can be several meV off.", "The crystal's relaxation began in space group Pm-3m with 5 atoms in the primitive cell, and didn't keep that symmetry.", "Spins are parallel out to 2.65 Å, and opposed in all of the Fe–Fe pairs at 2.75 Å and in all at 3.82 Å. The spins form alternating (001) layers, 2.3 Å apart. In the usual cubic axes of the undistorted crystal, they are (111) layers.", "This is the lowest state found from 12 collinear starts. The list's distances and energies, per Fe, are from rougher runs with fewer k-points, on the structure relaxed from parallel spins. With the two compared states relaxed and with the full k-points, this state lies 82 meV per Fe below parallel spins. The list leaves out further states, from +11.1 up."]}}